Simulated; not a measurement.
{"formula": "Zr2Te", "space_group": "Pnma", "property": "surface energy and work function", "of": {"face": "(1 0 1)", "termination": "Zr, with Zr at 1.33 Å, Zr at 1.84 Å, 2 Te at 1.94 Å and Zr at 2.45 Å beneath it as cut"}, "method": {"name": "r²SCAN on a slab", "program": "dft", "known_error": "In our r²SCAN tests, work functions were 0.2 eV too low on average and up to 0.7 (37 faces of 16 crystals), and five elements' mean surface energies within 21% of measurement; compounds' are untested."}, "notes": ["The surface stress is rough: in our test on one face of a metal, it went from 0.8 to 1.9 N/m with the mesh and the thickness.", "The cut isn't flat, but goes round some atoms.", "The cut breaks 18.2 Zr–Te (2.86 to 3.14 Å) and 18.2 Zr–Zr (3.33 to 3.72 Å) bonds per nm², for the two new faces together.", "The slab is bare and stoichiometric. A learned potential (PET-OMat) chose its cut and starting positions, from which r²SCAN relaxed it. A reconstruction may have been missed, and no other thickness was tried.", "The values leave out spin–orbit coupling."], "structure": {"cell": {"a": 20.027, "b": 3.863, "c": 10.722}, "sites": [["Zr", "4c", 0.0154, 0.25, 0.1089], ["Zr", "4c", 0.1043, 0.25, 0.8533], ["Zr", "4c", 0.1586, 0.25, 0.5425], ["Zr", "4c", 0.276, 0.25, 0.2487], ["Zr", "4c", 0.3545, 0.25, 0.5788], ["Zr", "4c", 0.4673, 0.25, 0.8891], ["Te", "4c", 0.1306, 0.25, 0.2808], ["Te", "4c", 0.2395, 0.25, 0.9636], ["Te", "4c", 0.4271, 0.25, 0.1617]], "relaxed_in": "r²SCAN", "starting_structure": "a calculated one from the Materials Project", "slab": {"atoms": 72, "thickness_A": 18.9, "surface_cell": {"a": 3.86, "b": 22.72, "gamma": 90.0}}}, "values": {"surface_energy_J_per_m2": 1.25, "work_function_eV": 3.29, "tensile_surface_stress_averaged_over_directions_N_per_m": -0.7, "outer_atoms_move_out_from_slab_middle_A": {"Zr": -0.03}}, "ground_state": {"method": "r²SCAN", "program": "dft", "energy_above_hull_meV_per_atom": 1, "magnetic_order": "none"}, "notes_on_the_results": {"notes": ["Another cut of this face gives 1.3 J/m²."]}, "run_times": {"this_property": ["The learned potential PET-OMat, first guess at the structure, which DFT may not use (36 atoms): 10 s on 4 vCPUs (AMD EPYC).", "The learned potential PET-OMat, screening and relaxations of candidate slabs, 4 runs: from 45 s (at most 112 atoms, 1 face) to 5.9 min (at most 112 atoms, 12 faces) on 16 vCPUs (AMD EPYC), summing to 10 min.", "r²SCAN relaxation in a fixed cell, 5 runs (cell with vacuum): from 83 s (36 atoms, 40 k-points, 5 steps) to 3.8 min (72 atoms, 20 k-points, 7 steps) on 16 vCPUs (AMD EPYC), summing to 12 min.", "r²SCAN single point, 8 runs: from 68 s (36 atoms, 42 k-points, cell with vacuum) to 2.5 min (72 atoms, 42 k-points, cell with vacuum) on 16 vCPUs (AMD EPYC), summing to 12 min.", "Together these used 9.2 vCPU-hours.", "These runs were for 5 cuts of its faces together."]}}